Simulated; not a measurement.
{"formula": "RbTl4Np3O12", "space_group": "Im-3m", "property": "band gap", "method": {"name": "HSE06, without phonons or spin–orbit coupling", "program": "dft", "known_error": "In our tests HSE06 left no gap in two magnets that are measured to have one of about 1 eV or more."}, "notes": ["The calculation keeps the crystal's symmetry, so it could miss a gap that needs orbitals or charges to order, or atoms to pair.", "The remaining notes are on the crystal's structure and ground state.", "A partly filled 5f shell has several states in r²SCAN, and a calculation can end in one that is up to 0.1 eV per atom above the lowest, with another gap and another ranking of the magnetic orders.", "The ground state's moments on neptunium are the spins alone, without the orbital moments that spin–orbit coupling brings. The real moments on neptunium, and their order, may be quite different, or they may vanish.", "r²SCAN can give a metal moments that are too large, or that the real one lacks, and can choose the wrong order."], "caution": "Some of these results are doubtful; see the notes after them.", "structure": {"cell": {"a": 8.821}, "sites": [["Rb", "2a", 0, 0, 0], ["Tl", "8c", 0.25, 0.25, 0.25], ["Np", "6b", 0, 0.5, 0.5], ["O", "12d", 0.25, 0, 0.5], ["O", "12e", 0.2927, 0, 0]], "relaxed_in": "r²SCAN", "starting_structure": "a calculated one from the Alexandria database"}, "values": {"band_gap_eV": 0.0, "sizes_of_the_largest_moments_within_atomic_spheres_μB": {"Np": 0.86}}, "ground_state": {"method": "r²SCAN", "program": "dft", "energy_above_hull_meV_per_atom": 62, "band_gap_eV": 0.0, "band_gap_with_spin_orbit_eV": 0.0, "magnetic_order": "antiferromagnetic", "kind_of_order_is_decided_in_this_method": false}, "notes_on_the_results": {"notes": ["HSE06's run for the gap ends with other moments than the ground state's: the net moment per formula unit goes from 0.00 to 1.00 μB.", "The remaining notes are on the crystal's structure and ground state.", "The magnetic order is undecided, since the lowest states are too close to rank with confidence.", "The ground state's Fermi level lies less than 0.1 eV above a gap of about 0.5 eV, with 4 electrons between them for every 40 atoms, and less than 0.1 eV below a gap of about 1.2 eV, with 2 holes between them for every 40 atoms. r²SCAN puts the filled 5f levels of neptunium too high and the empty ones too low, which can close a gap. Such salts are usually insulators, so the real crystal may well have a gap."]}, "run_times": {"this_property": ["HSE06 single point with band energies, 2 runs (40 atoms, 3×3×3 k-mesh, bands at 3 k-points, spin-polarised): 10 to 14 min each on 32 vCPUs (Intel Xeon).", "PBEsol+U single point, 3 runs (40 atoms, 4 k-points, spin-polarised): 34 to 38 s each on 4 vCPUs (Intel Xeon), summing to 1.8 min.", "PBEsol+U search for the lowest filling of the orbitals (40 atoms, 4 k-points, spin-polarised, light settings): 34 s on 4 vCPUs (Intel Xeon).", "Together these used 13 vCPU-hours."]}}